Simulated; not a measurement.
{"series": "Responses to fields and strains: AlN with n Zn on cation sites and n Si on cation sites, in a cell of 48 formula units, as a film at -3% strain", "what_changes": "the number n", "about": "These values are gathered from the members' own records, and the series may have further members that aren't given here. A pair of members is compared in the methods that have both. The methods disagree on it if two put it in opposite orders, each by more than any stated margin, and it's otherwise too close to tell if one is within that margin. Signs are counted likewise. A percentage is null where the mean size is within the margin. Agreement between methods doesn't show that they're right.", "quantities": [{"quantity": "the wurtzite phase's static permittivity along c", "methods_and_checks": ["DFT, for one domain at 0 K, from structures that the learned potential PET-MAD proposed. Each functional has its own relaxations. Against measurements, the static permittivity of stress-free cells in r²SCAN+rVV10 had errors of −35 to +15% (9 values) in AlN and its alloys."], "members": [{"member": "n = 0 (Al48N48)", "r²SCAN+rVV10": 8.66, "r²SCAN": 8.69, "PBEsol": 9.24, "LDA": 9.0}, {"member": "n = 4 (Al40Zn4Si4N48)", "r²SCAN+rVV10": 9.05, "r²SCAN": 9.1, "PBEsol": 9.67, "LDA": 9.41}, {"member": "n = 8 (Al32Zn8Si8N48)", "r²SCAN+rVV10": 9.26, "r²SCAN": 9.32, "PBEsol": 9.88, "LDA": 9.6}], "agreement": {"margin": 0.05, "all methods": {"on_each_member's_sign": {"agree": 3, "disagree": 0}, "on_each_pair's_order": {"agree": 3, "disagree": 0}}, "r²SCAN against r²SCAN+rVV10": {"on_each_member's_sign": {"agree": 3, "disagree": 0}, "on_each_pair's_order": {"agree": 3, "disagree": 0}, "mean_difference": 0.0467, "mean_absolute_difference_as_percent_of_the_mean_size": 0.5, "mean_absolute_difference_in_changes_between_members_as_percent_of_their_mean_size": 5.0}, "PBEsol against r²SCAN+rVV10": {"on_each_member's_sign": {"agree": 3, "disagree": 0}, "on_each_pair's_order": {"agree": 3, "disagree": 0}, "mean_difference": 0.607, "mean_absolute_difference_as_percent_of_the_mean_size": 6.7, "mean_absolute_difference_in_changes_between_members_as_percent_of_their_mean_size": 6.7}, "LDA against r²SCAN+rVV10": {"on_each_member's_sign": {"agree": 3, "disagree": 0}, "on_each_pair's_order": {"agree": 3, "disagree": 0}, "mean_difference": 0.347, "mean_absolute_difference_as_percent_of_the_mean_size": 3.9, "mean_absolute_difference_in_changes_between_members_as_percent_of_their_mean_size": 3.3}}}, {"quantity": "the wurtzite phase's e33, in C/m²", "methods_and_checks": ["DFT, for one domain at 0 K, from structures that the learned potential PET-MAD proposed. Each functional has its own relaxations. Against measurements, the constants e of stress-free cells in r²SCAN+rVV10 had errors of −13 to +24% (14 values) in AlN and its alloys."], "members": [{"member": "n = 0 (Al48N48)", "r²SCAN+rVV10": 1.03, "r²SCAN": 0.98, "PBEsol": 1.08, "LDA": 1.14}, {"member": "n = 4 (Al40Zn4Si4N48)", "r²SCAN+rVV10": 0.92, "r²SCAN": 0.87, "PBEsol": 0.97, "LDA": 1.04}, {"member": "n = 8 (Al32Zn8Si8N48)", "r²SCAN+rVV10": 0.75, "r²SCAN": 0.7, "PBEsol": 0.8, "LDA": 0.87}], "agreement": {"margin": 0.015, "all methods": {"on_each_member's_sign": {"agree": 3, "disagree": 0}, "on_each_pair's_order": {"agree": 3, "disagree": 0}}, "r²SCAN against r²SCAN+rVV10": {"on_each_member's_sign": {"agree": 3, "disagree": 0}, "on_each_pair's_order": {"agree": 3, "disagree": 0}, "mean_difference": -0.05, "mean_absolute_difference_as_percent_of_the_mean_size": 5.6, "mean_absolute_difference_in_changes_between_members_as_percent_of_their_mean_size": 0.0}, "PBEsol against r²SCAN+rVV10": {"on_each_member's_sign": {"agree": 3, "disagree": 0}, "on_each_pair's_order": {"agree": 3, "disagree": 0}, "mean_difference": 0.05, "mean_absolute_difference_as_percent_of_the_mean_size": 5.6, "mean_absolute_difference_in_changes_between_members_as_percent_of_their_mean_size": 0.0}, "LDA against r²SCAN+rVV10": {"on_each_member's_sign": {"agree": 3, "disagree": 0}, "on_each_pair's_order": {"agree": 3, "disagree": 0}, "mean_difference": 0.117, "mean_absolute_difference_as_percent_of_the_mean_size": 13.0, "mean_absolute_difference_in_changes_between_members_as_percent_of_their_mean_size": 3.6}}}, {"quantity": "the wurtzite phase's d33 with its plane clamped, in pm/V", "methods_and_checks": ["DFT, for one domain at 0 K, from structures that the learned potential PET-MAD proposed. Each functional has its own relaxations. Against measurements, the constants d of stress-free cells in r²SCAN+rVV10 had errors of −22 to +28% (9 values) in AlN and its alloys."], "members": [{"member": "n = 0 (Al48N48)", "r²SCAN+rVV10": 2.17, "r²SCAN": 2.08, "PBEsol": 2.45, "LDA": 2.47}, {"member": "n = 4 (Al40Zn4Si4N48)", "r²SCAN+rVV10": 1.97, "r²SCAN": 1.88, "PBEsol": 2.24, "LDA": 2.27}, {"member": "n = 8 (Al32Zn8Si8N48)", "r²SCAN+rVV10": 1.6, "r²SCAN": 1.5, "PBEsol": 1.83, "LDA": 1.86}], "agreement": {"margin": 0.05, "all methods": {"on_each_member's_sign": {"agree": 3, "disagree": 0}, "on_each_pair's_order": {"agree": 3, "disagree": 0}}, "r²SCAN against r²SCAN+rVV10": {"on_each_member's_sign": {"agree": 3, "disagree": 0}, "on_each_pair's_order": {"agree": 3, "disagree": 0}, "mean_difference": -0.0933, "mean_absolute_difference_as_percent_of_the_mean_size": 4.9, "mean_absolute_difference_in_changes_between_members_as_percent_of_their_mean_size": 1.8}, "PBEsol against r²SCAN+rVV10": {"on_each_member's_sign": {"agree": 3, "disagree": 0}, "on_each_pair's_order": {"agree": 3, "disagree": 0}, "mean_difference": 0.26, "mean_absolute_difference_as_percent_of_the_mean_size": 13.6, "mean_absolute_difference_in_changes_between_members_as_percent_of_their_mean_size": 8.8}, "LDA against r²SCAN+rVV10": {"on_each_member's_sign": {"agree": 3, "disagree": 0}, "on_each_pair's_order": {"agree": 3, "disagree": 0}, "mean_difference": 0.287, "mean_absolute_difference_as_percent_of_the_mean_size": 15.0, "mean_absolute_difference_in_changes_between_members_as_percent_of_their_mean_size": 7.0}}}, {"quantity": "the wurtzite phase's thickness coupling kt², in %", "methods_and_checks": ["DFT, for one domain at 0 K, from structures that the learned potential PET-MAD proposed. Each functional has its own relaxations. Against measurements, the coupling of stress-free cells in r²SCAN+rVV10 had errors of −4 to +94% (7 values) in AlN and its alloys."], "members": [{"member": "n = 0 (Al48N48)", "r²SCAN+rVV10": 2.8, "r²SCAN": 2.6, "PBEsol": 3.1, "LDA": 3.4}, {"member": "n = 4 (Al40Zn4Si4N48)", "r²SCAN+rVV10": 2.2, "r²SCAN": 2.0, "PBEsol": 2.5, "LDA": 2.8}, {"member": "n = 8 (Al32Zn8Si8N48)", "r²SCAN+rVV10": 1.4, "r²SCAN": 1.3, "PBEsol": 1.6, "LDA": 1.9}], "agreement": {"margin": 0.15, "all methods": {"on_each_member's_sign": {"agree": 3, "disagree": 0}, "on_each_pair's_order": {"agree": 3, "disagree": 0}}, "r²SCAN against r²SCAN+rVV10": {"on_each_member's_sign": {"agree": 3, "disagree": 0}, "on_each_pair's_order": {"agree": 3, "disagree": 0}, "mean_difference": -0.167, "mean_absolute_difference_as_percent_of_the_mean_size": 7.8, "mean_absolute_difference_in_changes_between_members_as_percent_of_their_mean_size": 7.1}, "PBEsol against r²SCAN+rVV10": {"on_each_member's_sign": {"agree": 3, "disagree": 0}, "on_each_pair's_order": {"agree": 3, "disagree": 0}, "mean_difference": 0.267, "mean_absolute_difference_as_percent_of_the_mean_size": 12.5, "mean_absolute_difference_in_changes_between_members_as_percent_of_their_mean_size": 7.1}, "LDA against r²SCAN+rVV10": {"on_each_member's_sign": {"agree": 3, "disagree": 0}, "on_each_pair's_order": {"agree": 3, "disagree": 0}, "mean_difference": 0.567, "mean_absolute_difference_as_percent_of_the_mean_size": 26.6, "mean_absolute_difference_in_changes_between_members_as_percent_of_their_mean_size": 7.1}}}, {"quantity": "the wurtzite phase's C33, in GPa", "methods_and_checks": ["DFT, for one domain at 0 K, from structures that the learned potential PET-MAD proposed. Each functional has its own relaxations. Against measurements, the stiffness of stress-free cells in r²SCAN+rVV10 had errors of −16 to +14% (19 values) in AlN and its alloys."], "members": [{"member": "n = 0 (Al48N48)", "r²SCAN+rVV10": 475.0, "r²SCAN": 473.0, "PBEsol": 441.0, "LDA": 463.0}, {"member": "n = 4 (Al40Zn4Si4N48)", "r²SCAN+rVV10": 466.0, "r²SCAN": 462.0, "PBEsol": 435.0, "LDA": 457.0}, {"member": "n = 8 (Al32Zn8Si8N48)", "r²SCAN+rVV10": 468.0, "r²SCAN": 464.0, "PBEsol": 440.0, "LDA": 465.0}], "agreement": {"margin": 1.5, "all methods": {"on_each_member's_sign": {"agree": 3, "disagree": 0}, "on_each_pair's_order": {"agree": 2, "disagree": 1}}, "r²SCAN against r²SCAN+rVV10": {"on_each_member's_sign": {"agree": 3, "disagree": 0}, "on_each_pair's_order": {"agree": 3, "disagree": 0}, "mean_difference": -3.33, "mean_absolute_difference_as_percent_of_the_mean_size": 0.7, "mean_absolute_difference_in_changes_between_members_as_percent_of_their_mean_size": 22.2}, "PBEsol against r²SCAN+rVV10": {"on_each_member's_sign": {"agree": 3, "disagree": 0}, "on_each_pair's_order": {"agree": 2, "disagree": 0, "too_close_to_tell": 1}, "mean_difference": -31.0, "mean_absolute_difference_as_percent_of_the_mean_size": 6.6, "mean_absolute_difference_in_changes_between_members_as_percent_of_their_mean_size": 66.7}, "LDA against r²SCAN+rVV10": {"on_each_member's_sign": {"agree": 3, "disagree": 0}, "on_each_pair's_order": {"agree": 2, "disagree": 1}, "mean_difference": -8.0, "mean_absolute_difference_as_percent_of_the_mean_size": 1.7, "mean_absolute_difference_in_changes_between_members_as_percent_of_their_mean_size": 100.0}}}]}